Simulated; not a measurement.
{"formula": "RaSbO2At", "space_group": "Cmcm", "property": "refractive index and optical absorption", "method": {"name": "r²SCAN with spin–orbit coupling, by independent particles, with the shift that would give HSE06's gap without the coupling, and without excitons, local fields or phonons", "program": "dft", "known_error": "In our tests it missed 15 measured gaps of compounds of Tl, Pb or Bi by 0.4 eV on average, mostly too low, and eight refractive indices were 4% too high."}, "notes": ["Each transition is smeared by 0.1 eV, which limits how well an onset is placed.", "The remaining notes are on the crystal's structure and ground state.", "Nearly all the compounds of At and Ra from which the hull is built are copies of like elements' compounds, so a missing competing phase is likelier than usual.", "Spin–orbit coupling, left out unless a result names it, is strong in At. In our r²SCAN tests it raised four astatides' formation energies by 0.2 eV per At atom, lowered KAtF₄'s by as much, and narrowed the astatides' gaps by up to 0.9 eV.", "The gap in r²SCAN+rVV10 is typically 20 to 30% too narrow, by our tests.", "With spin–orbit coupling a gap in r²SCAN+rVV10 is usually too narrow, so it needn't be nearer the real one than the gap without."], "values": {"refractive_index_at_long_wavelengths": 2.15, "electronic_permittivity": 4.63, "refractive_index_at_589_nm": 2.25, "refractive_index_at_589_nm_by_polarisation": {"along a": 2.24, "along b": 2.22, "along c": 2.28}, "birefringence_at_long_wavelengths": 0.071, "birefringence_at_589_nm": 0.067, "abbe_number": 15, "onset_of_direct_absorption_at_1_per_μm_eV": 3.08, "onset_above_band_gap_eV": 0.37, "onset_of_direct_absorption_at_10_per_μm_eV": 4.0, "direct_absorption_at_589_nm_per_μm": 0, "efficiency_of_an_ideal_solar_cell_0.5_μm_thick_by_direct_absorption_percent": 3.3}, "structure": {"cell": {"a": 6.192, "b": 15.174, "c": 5.662}, "sites": [["Ra", "4c", 0, 0.1052, 0.25], ["Sb", "4c", 0, 0.4415, 0.25], ["O", "8e", 0.2928, 0, 0], ["At", "4c", 0, 0.7459, 0.25]], "relaxed_in": "r²SCAN+rVV10", "starting_structure": "a guess, made by putting other elements into another crystal's structure, with its cell estimated from like compounds, by learned potentials and a fit to DFT's volumes"}, "ground_state": {"method": "r²SCAN+rVV10", "program": "dft", "energy_above_hull_meV_per_atom": 0, "magnetic_order": "none"}, "notes_on_the_results": {"notes": ["Every transition is moved up by 0.56 eV, which without the coupling would make the least direct gap 3.36 eV, as in HSE06. The coupling narrows r²SCAN's least direct gap by 0.37 eV, to 2.43 eV, which the shift makes 2.99 eV. It narrows r²SCAN's band gap by 0.59 eV, and the same change turns the 3.29 eV in HSE06 into 2.70 eV.", "Some polarisation reaches 1 per μm at 2.99 eV, and at 3.34 eV all of them do, a spread of 0.35 eV. By axis, it is first reached at 2.99 eV along a, 3.19 eV along b and 3.34 eV along c.", "Up to 10 eV, the mean ε₂, smoothed by 0.1 eV, has peaks of 6.0 at 5.3 eV and 6.2 at 6.1 eV.", "Sunlight (AM1.5G) offers 4.0 mA/cm² above the band gap of 2.70 eV, of which a film 500 nm thick on a mirror, with no reflection at its front, absorbs 1.5 by direct transitions. With only the radiative loss of a perfect absorber with that gap, a film's efficiency would be 3.3%.", "Without the coupling, by the same functional and shift, absorption would reach 1 per μm at 3.70 eV, which is 0.41 eV above its band gap of 3.29 eV; the spread between polarisations would be 0.11 eV; the index at 589 nm would be 2.20; the Abbe number would be 19.9; a film's efficiency would be 0.8%.", "HSE06's own gap with the coupling is 2.58 eV, where this spectrum takes 2.70."]}, "run_times": {"this_property": ["r²SCAN single point, 2 runs (10 atoms): 21 s (36 k-points) and 42 s (160 k-points) on 4 vCPUs (Intel Xeon).", "r²SCAN single point with band energies, 3 runs (10 atoms, 36 k-points): from 25 s (bands at 10 k-points) to 49 s (bands at 64 k-points) on 4 vCPUs (Intel Xeon), summing to 1.8 min.", "HSE06 single point with band energies (10 atoms, 36 k-points, bands at 5 k-points): 14 s on 32 vCPUs (Intel Xeon).", "r²SCAN+SOC single point with band energies (10 atoms, 36 k-points, with a search for the band edges over many further k-points): 2.8 min on 16 vCPUs (AMD EPYC).", "r²SCAN+SOC single point with independent-particle optics (10 atoms, 90 k-points, 2,430-point k-mesh for the optics, 118 empty bands): 44 min on 32 vCPUs (Intel Xeon).", "r²SCAN single point with independent-particle optics (10 atoms, 90 k-points, 2,430-point k-mesh for the optics, 59 empty bands): 5.4 min on 16 vCPUs (Intel Xeon).", "r²SCAN single point with independent-particle optics (10 atoms, 75 k-points, 59 empty bands, k·p interpolation between the k-points): 11 min on 4 vCPUs (Intel Xeon).", "Together these used 27 vCPU-hours."]}}